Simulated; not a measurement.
{"formula": "Ti2AuAl3", "space_group": "R-3m", "property": "plasma frequency and Fermi velocity", "method": {"name": "r²SCAN", "program": "The DFT code and BoltzTraP2 26.3.1", "known_error": "In our tests on 28 metals, its plasma frequencies missed the measured ones by 13% in the median and were mostly too high, most of all in the magnets Fe and FeSn, at 1.7 and 2.6 times the measured."}, "notes": ["BoltzTraP2 interpolated the bands from 580 irreducible k-points. The sums over the Fermi surface are at 300 K, without spin–orbit coupling. The plasma frequency is Drude's, unscreened. All electrons are taken to have one mean free path λ, which isn't calculated. Correlations that make electrons heavier are left out.", "These are the figures of the magnetic order that is given, and can change much with that order.", "The remaining notes are on the crystal's structure and ground state.", "r²SCAN can give a metal moments that are too large, or that the real one lacks, and can choose the wrong order."], "caution": "The crystal's structure or ground state is in some doubt; see the notes after the results.", "structure": {"cell": {"a": 5.195, "c": 12.407}, "sites": [["Ti", "6c", 0, 0, 0.3786], ["Au", "3a", 0, 0, 0], ["Al", "9d", 0.5, 0, 0.5]], "relaxed_in": "r²SCAN", "starting_structure": "a guess, made by putting other elements into another crystal's structure, and relaxing or resizing it with learned potentials"}, "values": {"plasma_frequency_eV": 3.66, "rms_fermi_velocity_1e5_m_per_s": 3.4, "resistivity_times_mean_free_path_1e-16_ohm_m2": 14.0, "lowest_plasma_frequency_eV": 3.55, "highest_plasma_frequency_eV": 3.88, "resistivity_times_mean_free_path_along_best_axis_1e-16_ohm_m2": 12.4, "resistivity_times_mean_free_path_along_worst_axis_1e-16_ohm_m2": 15.0, "spin_polarisation_of_current_percent": -22}, "ground_state": {"method": "r²SCAN", "program": "dft", "energy_above_hull_meV_per_atom": 18, "magnetic_order": "ferromagnetic", "kind_of_order_is_decided_in_this_method": false}, "notes_on_the_results": {"notes": ["The plasma frequency is 3.55 eV in the ab plane and 3.88 along c, with a root mean square of 3.66.", "The resistivity times λ is 15.0 × 10⁻¹⁶ Ω m² in the ab plane and 12.4 along c, with a harmonic mean of 14.0.", "The mean plasma frequency is 2.29 eV for the majority spin and 2.86 eV for the minority spin, which add in squares. In these sums the two spins have 0.20 and 0.52 states per eV and atom, with root-mean-square velocities of 4.05 and 3.11 × 10⁵ m/s. With one relaxation time, the current's spin polarisation is 22%, in favour of the minority spin.", "The remaining notes are on the crystal's structure and ground state.", "Another structure of this formula, one from Alexandria in space group P6_3/mmc, lies 18 meV per atom below the crystal.", "The magnetic order is undecided, since the lowest states are too close to rank with confidence."]}, "run_times": {"this_property": ["r²SCAN single point with band energies, 5 runs (6 atoms, 1,024 k-points, spin-polarised): from 10 s (bands at 85 k-points) to 15 s (bands at 320 k-points) on 16 vCPUs (AMD EPYC), summing to 63 s.", "BoltzTraP2, band interpolation and Boltzmann transport, 3 runs (6 atoms): from 5 s (8 bands, 85 irreducible k-points) to 9 s (8 bands, 580 irreducible k-points) on 4 vCPUs (AMD EPYC), summing to 20 s.", "Together these used 18 vCPU-minutes."]}}